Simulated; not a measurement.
{"formula": "CuGeS3", "space_group": "P2_1/m", "property": "band gap", "method": {"name": "HSE06, without phonons or spin–orbit coupling", "program": "dft", "known_error": "In our tests HSE06 closed several narrow gaps, of up to 0.3 eV, and an optical one of 0.75 eV. A zero can also be false where the real crystal has a lower symmetry."}, "notes": ["The calculation keeps the crystal's symmetry, so it could miss a gap that needs orbitals or charges to order, or atoms to pair."], "caution": "The crystal's structure or ground state is in some doubt; see the notes after the results.", "structure": {"cell": {"a": 6.501, "b": 3.422, "c": 9.351, "beta": 99.45}, "sites": [["Cu", "2e", 0.1761, 0.25, 0.175], ["Ge", "2e", 0.2982, 0.25, 0.695], ["S", "2e", 0.06, 0.25, 0.843], ["S", "2e", 0.6001, 0.25, 0.8462], ["S", "2e", 0.7408, 0.25, 0.4592]], "relaxed_in": "r²SCAN+rVV10", "starting_structure": "a calculated one from the Alexandria database"}, "values": {"band_gap_eV": 0.0}, "ground_state": {"method": "r²SCAN+rVV10", "program": "dft", "energy_above_hull_meV_per_atom": 99, "band_gap_eV": 0.0, "magnetic_order": "none"}, "notes_on_the_results": {"notes": ["The remaining notes are on the crystal's structure and ground state.", "The crystal's relaxation moved far from the starting structure."]}, "run_times": {"this_property": ["HSE06 single point with band energies (10 atoms, 72 k-points, bands at 8 k-points): 18 s on 16 vCPUs (AMD EPYC).", "HSE06 single point (10 atoms, 72 k-points): 19 s on 16 vCPUs (AMD EPYC).", "Together these used 9.9 vCPU-minutes."]}}